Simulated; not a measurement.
{"formula": "VRhPt2", "space_group": "P4/mmm", "property": "relaxed structure and formation energy", "method": {"name": "r²SCAN", "program": "dft", "known_error": "On magnetic metals in our tests, it missed measured formation enthalpies by 0.08 eV per atom and volumes by 2% on average. Its competing phases and elements may have used any of our builds. Put on one zero, their energies agreed within 0.13 meV per atom in nine of ten, but about one magnetic run in fifty ended in another state."}, "notes": ["A learned potential took the relaxation's first steps, and DFT finished it. No distortion of lower symmetry was looked for, except any that an order of spins or orbitals brings, so the crystal may be unstable against one.", "The values with spin–orbit coupling rest on a further run, with no atom moved and the spins started along c. All the others leave it out.", "The hull is built from a list of measured and predicted phases of these elements, in the same method. Most of those were relaxed by a learned potential and then loosely by DFT, which in a few left the potential's cell as it was.", "In our tests the cohesive energies of 22 transition metals missed by 0.4 eV per atom on average, and a compound carries its elements' errors in proportion.", "The states at the Fermi level are averaged over about 0.1 eV.", "The formation energy is relative to bcc V, fcc Rh and fcc Pt.", "Our list of phases has no other structure of this formula, so none was compared.", "r²SCAN can give a metal moments that are too large, or that the real one lacks, and can choose the wrong order."], "values": {"formation_energy_eV_per_atom": -0.504, "energy_above_hull_meV_per_atom": 0, "cohesive_energy_eV_per_atom": 5.87, "band_gap_eV": 0.0, "states_at_fermi_level_per_eV_per_atom": 0.97, "unenhanced_sommerfeld_coefficient_mJ_per_K2_per_mol_of_atoms": 2.28, "density_g_per_cm3": 15.75, "volume_Å3_per_atom": 14.34, "magnetic_order": "ferromagnetic", "kind_of_order_is_decided_in_this_method": true, "net_moment_μB_per_formula_unit": 0.67, "formation_energy_with_spin_orbit_eV_per_atom": -0.499, "band_gap_with_spin_orbit_eV": 0.0, "states_at_fermi_level_with_spin_orbit_per_eV_per_atom": 0.97, "dimensions_of_bonding": 3, "is_polar": false, "nearest_neighbours_Å": {"Pt–Pt": 2.71, "V–Rh": 2.71}, "neighbours": {"V": "4 Rh at 2.71 Å and 8 Pt at 2.74 Å [cuboctahedron]", "Rh": "4 V at 2.71 Å and 8 Pt at 2.74 Å [cuboctahedron]", "Pt": "4 Pt at 2.71 Å, 4 V at 2.74 Å and 4 Rh at 2.74 Å [cuboctahedron]"}, "shortest_distances_of_other_pairs_Å": {"V–V": 3.83, "Rh–Rh": 3.83}, "lowest_mixture_of_other_formulas": [{"formula": "VPt3", "space_group": "Pm-3m", "share_of_atoms": 0.6, "formation_energy_eV_per_atom": -0.524, "structure_is_from": "the Materials Project"}, {"formula": "V2Rh5Pt", "space_group": "Amm2", "share_of_atoms": 0.4, "formation_energy_eV_per_atom": -0.453, "structure_is_from": "OQMD"}], "energy_above_that_mixture_meV_per_atom": -9}, "structure": {"cell": {"a": 3.829, "c": 3.911}, "sites": [["V", "1a", 0, 0, 0], ["Rh", "1c", 0.5, 0.5, 0], ["Pt", "2e", 0, 0.5, 0.5]], "relaxed_in": "r²SCAN", "before_relaxation": {"source": "a calculated one from the Alexandria database", "space_group": "P4/mmm", "cell": {"a": 3.858, "c": 3.928}, "sites": [["V", "1a", 0, 0, 0], ["Rh", "1c", 0.5, 0.5, 0], ["Pt", "2e", 0, 0.5, 0.5]]}}, "run_times": {"relaxation_and_ground_state": ["The learned potential PET-OMat, first guess at the structure, which DFT may not use (4 atoms): 8 s on 4 vCPUs (AMD EPYC).", "r²SCAN single point, 2 runs (4 atoms, spin-polarised): 9 s (150 k-points) and 18 s (700 k-points, light settings) on 4 vCPUs (AMD EPYC).", "r²SCAN relaxation (4 atoms, 640 k-points, spin-polarised, 5 steps): 17 s on 4 vCPUs (AMD EPYC).", "r²SCAN relaxation, 4 runs (spin-polarised, 4 steps): from 9 s (8 atoms, 384 k-points) to 19 s (4 atoms, 3,456 k-points) on 16 vCPUs (AMD EPYC), summing to 60 s.", "r²SCAN single point, 12 runs: from 7 s (4 atoms, 700 k-points, light settings) to 42 s (16 atoms, 200 k-points, spin-polarised, light settings) on 4 vCPUs (AMD EPYC), summing to 3.7 min.", "r²SCAN single point with band energies (4 atoms, 3,456 k-points, bands at 333 k-points, spin-polarised): 15 s on 16 vCPUs (AMD EPYC).", "r²SCAN single point with density of states (4 atoms, 2,662 k-points, spin-polarised): 34 s on 4 vCPUs (AMD EPYC).", "r²SCAN+SOC single point with density of states (4 atoms, 2,662 k-points): 23 s on 16 vCPUs (AMD EPYC).", "Together these used 47 vCPU-minutes."]}}